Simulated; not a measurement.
{"formula": "Nb2W3Mo6", "space_group": "C2/m", "property": "electric field gradients and quadrupole couplings", "method": {"name": "r²SCAN", "program": "dft", "known_error": "In our tests on 74 crystals, 83 quadrupole couplings of various elements lay typically 10% from the measured ones, and within 25% four times in five, though small ones can be far off."}, "notes": ["The gradients are for atoms at rest. Vzz is the tensor's principal value of largest size. A coupling is the size of eQVzz/h, for the isotope's tabulated quadrupole moment Q (Stone, IAEA, INDC(NDS)-0833, 2021). A site's number counts its element's sites in the structure's order.", "Spin–orbit coupling is left out, which can move the gradients at and beside W. In our tests it moved some heavy elements' by next to nothing, and Bi's in Bi₂Se₃ by over half.", "We haven't compared a gradient at W1 and W2 with measurement, so the known error doesn't cover it."], "caution": "Some of these results are doubtful; see the notes after them.", "values": {"sites": {"Nb": {"Vzz_1e21_V_per_m2": 3.02, "asymmetry": 0.77, "Vzz_axis": "at 20° to its shortest bond (to Nb)", "isotope": "93Nb", "quadrupole_coupling_size_MHz": 23.4, "highest_NQR_line_MHz": 3.7}, "W1": {"Vzz_1e21_V_per_m2": -8.52, "asymmetry": 0.24}, "W2": {"Vzz_1e21_V_per_m2": -2.19, "asymmetry": 0.48}, "Mo1": {"Vzz_1e21_V_per_m2": -2.34, "asymmetry": 0.26, "isotope": "95Mo", "quadrupole_coupling_size_MHz": 1.25, "highest_NQR_line_MHz": 0.369}, "Mo2": {"Vzz_1e21_V_per_m2": null}, "Mo3": {"Vzz_1e21_V_per_m2": 1.65, "asymmetry": 0.16, "isotope": "95Mo", "quadrupole_coupling_size_MHz": 0.877, "highest_NQR_line_MHz": 0.262}}}, "structure": {"cell": {"a": 28.601, "b": 4.496, "c": 2.756, "beta": 93.67}, "sites": [["Nb", "4i", 0.4529, 0, 0.6366], ["W", "2a", 0, 0, 0], ["W", "4i", 0.1829, 0, 0.4552], ["Mo", "4i", 0.093, 0, 0.7284], ["Mo", "4i", 0.2726, 0, 0.1806], ["Mo", "4i", 0.3619, 0, 0.9151]], "relaxed_in": "r²SCAN", "starting_structure": "a calculated one from the Alexandria database"}, "ground_state": {"method": "r²SCAN", "program": "dft", "energy_above_hull_meV_per_atom": 42, "magnetic_order": "none"}, "notes_on_the_results": {"notes": ["In 10²¹ V/m², Vzz comes out as +0.57 (asymmetry 0.83) at Mo2. That isn't given as a value, since it changes much with the k-points.", "At Nb, a coarser mesh of k-points changes the gradient by 13%.", "By Löwdin's projections, Nb's d orbitals hold 4.36 electrons, and dxy + dx²−y² − (dxz + dyz)/2 − dz² is −0.04, with z along the axis of Vzz. These counts move charge from anions to cations, so they compare only between sites with like neighbours, and to about 0.03 electron. A positive imbalance makes Vzz more positive, but uneven p orbitals, which aren't counted, often outweigh it.", "At W1, W2, Mo1 and Mo3, a coarser mesh of k-points may change the gradient by up to a quarter, or by 0.04 × 10²¹ V/m² where it is small.", "Where the asymmetry is near 1, Vzz's sign and axis say little."]}, "run_times": {"this_property": ["r²SCAN single point with electric field gradients, 2 runs (11 atoms): 12 s (504 k-points) and 19 s (1,080 k-points) on 16 vCPUs (AMD EPYC).", "r²SCAN single point (11 atoms, 504 k-points): 17 s on 16 vCPUs (AMD EPYC).", "Together these used 13 vCPU-minutes."]}}